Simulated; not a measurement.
{"formula": "Sm2Mn3Sb4S12", "space_group": "P-1", "property": "altermagnetism and spin splitting", "method": {"name": "r²SCAN", "program": "our DFT code", "known_error": "Its classing of a given order agreed with a second analysis for all 137 antiferromagnets in our tests, so it is as sure as the calculated order and structure."}, "notes": ["The class leaves out the moments of the 4f electrons that are held in the core, and so holds only while those have no order of their own.", "The values leave out spin–orbit coupling.", "The remaining notes are on the crystal's structure and ground state.", "Sm is calculated as trivalent, with its 4f electrons held in the core, so their moment and levels are left out. Its PAW file is pslibrary's, regenerated with an added f projector that was set by agreement with VASP.", "Sm's empty 4f level may really lie below the conduction band, and narrow the gap.", "The ground state's values with spin–orbit coupling are our DFT code's without it, plus the changes that VASP finds in r²SCAN, since our DFT code can't add it with our PAW files that hold 4f electrons in the core.", "r²SCAN can choose the wrong magnetic order, or give one to a crystal that really has none."], "caution": "The crystal's structure or ground state is in some doubt; see the notes after the results.", "values": {"is_altermagnet_without_4f_moments": false, "largest_spin_moment_within_a_sphere_without_4f_moments_μB": 4.24}, "structure": {"cell": {"a": 3.877, "b": 10.202, "c": 12.133, "alpha": 93.6, "beta": 98.51, "gamma": 100.7}, "sites": [["Sm", "2i", 0.1135, 0.3455, 0.8622], ["Mn", "1a", 0, 0, 0], ["Mn", "2i", 0.2229, 0.9937, 0.3822], ["Sb", "2i", 0.2829, 0.7349, 0.8201], ["Sb", "2i", 0.493, 0.3351, 0.5523], ["S", "2i", 0.0832, 0.4712, 0.6526], ["S", "2i", 0.1373, 0.0857, 0.1964], ["S", "2i", 0.187, 0.862, 0.544], ["S", "2i", 0.2677, 0.443, 0.1018], ["S", "2i", 0.4174, 0.8187, 0.024], ["S", "2i", 0.478, 0.1967, 0.7123]], "relaxed_in": "r²SCAN", "starting_structure": "a measured one from the Crystallography Open Database"}, "ground_state": {"method": "r²SCAN", "program": "our DFT code", "energy_above_hull_meV_per_atom": 13, "magnetic_order_without_4f_moments": "antiferromagnetic"}, "notes_on_the_results": {"notes": ["In the calculated order, spins are opposed in all of the Mn2–Mn2 pairs at 3.29 Å and in none at 3.56 Å. An element's sites are numbered as they come in the structure. The real crystal's pattern can be another.", "It isn't an altermagnet, since a translation takes one spin's atoms to the other's, which makes the two spins' bands the same at every k-point. None of the orders that were searched is one.", "The remaining notes are on the crystal's structure and ground state.", "The crystal's relaxation began in space group C2/m with 21 atoms in the primitive cell, and didn't keep that symmetry.", "Without a U, the gap in r²SCAN of a compound with moments on an open d shell can be several times too narrow."]}}